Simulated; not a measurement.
{"reaction": "InHCl2 → InCl2 + H", "what": "Loss of H from dichlorohydridoindium as a radical, in the gas", "about": "Each species is calculated as one uncharged molecule in vacuum, in its lowest form found, whatever its form in a real solid, liquid or vapour. Molecules are chosen to fill series, and some have never been made.", "series": ["Loss of H from MHCl2 as a radical, in the gas", "Loss of X from InCl2X as a radical, in the gas", "Loss of H from InHZ2 as a radical, in the gas", "Loss of H from InHₙCl₃₋ₙ as a radical, in the gas"], "method": {"program": "The DFT code, in Gaussian basis sets, with all electrons and scalar relativity (X2C).", "structures": "Shapes, conformers and spins were searched with the learned potential OrbMol-v2. The lowest few of each spin were then relaxed in PBE0-D3(BJ), which also gave the harmonic vibrations. That used x2c-TZVPPall on C and H, and the energies' basis on other atoms.", "energies": "Single points on those structures, each with a search for lower electronic states, in x2c-TZVPPall (quadruple zeta from K on) with added diffuse functions, and with no counterpoise correction. Open shells are unrestricted, and so is a singlet where that lowers it. Each species has the spin that is lowest in ωB97M-V, which is the main method. ωB97M(2) is a double hybrid.", "CCSD(T)": "On restricted Hartree–Fock orbitals, in x2c-TZVPPall, plus MP2's change on going to x2c-QZVPPall with added diffuse functions. Hf to Hg instead have cc-pwCVTZ-PP and cc-pwCVQZ-PP, with core potentials. The valence is correlated, with any shells just under it, and the rest is frozen. It isn't extrapolated to a complete basis.", "thermal_terms": "An ideal gas at 1 bar, of rigid rotors with PBE0-D3(BJ)'s unscaled harmonic vibrations. The entropy of modes under about 100 cm⁻¹ is damped by Grimme's formula. Only one conformer counts, so entropies and free energies of floppy molecules are rough. All the methods share these terms, and the spin–orbit shift.", "charges_and_bond_orders": "Intrinsic charges and spin populations come from the DFT code's own form of intrinsic atomic orbitals, and bond orders are Wiberg–Mayer indices in similar orbitals.", "spin_orbit_coupling": "Its shift is that of self-consistent two-component PBE0, in a triple-zeta basis with spin–orbit core potentials on heavy atoms. A light degenerate radical has its first-order lowering instead, and a free F, Cl or Br atom has its hydride's shift plus that lowering (an atom's from the DFT code's built-in PBE atom)."}, "check_against_measurements": "This reaction counts as unchecked, as the check had too few cases like it. On 36 measured main-group bond enthalpies (nearly all to H, halogens or alkyls, and none of them to Ga or In), ωB97M-V is off by a mean of 10 kJ/mol (3.1%), and passes the marks that were set beforehand.", "check_of_the_search": "Of 139 random reactions that were searched again, with 2.5 times the effort and other random starts, 0 of 263 species and 2 of 32 saddles came out over 4 kJ/mol lower. The largest fall in a barrier was 41 kJ/mol (13%). The reaction enthalpies moved by a mean of 0.1 kJ/mol (0.04%). That leaves out 1 whose repeat hadn't ended.", "products_less_reactants": {"enthalpy_at_298_K_kJ_per_mol": {"ωB97M-V": 287.1, "PBE0-D3(BJ)": 269.5, "r²SCAN-D4": 271.3, "ωB97M(2)": 284.8, "CCSD(T)": 284.3}, "agreement": "The 5 values agree on its sign. They span 18 kJ/mol, or 6% of ωB97M-V's.", "its_parts_kJ_per_mol": {"ωB97M-V electronic energy": 298.8, "spin–orbit shift": 0.2, "PBE0-D3(BJ) zero-point energy": -16.9, "heating to 298 K": 4.9}, "PBE0-D3(BJ)_entropy_at_298_K_J_per_mol_K": 114, "ωB97M-V_Gibbs_energy_at_1_bar_kJ_per_mol": {"298 K": 253, "500 K": 230, "700 K": 206}, "D3(BJ)_dispersion's_part_of_PBE0's_value_kJ_per_mol": 1.1}, "the_broken_bond_in_PBE0-D3(BJ)": {"ligand": "H", "distances_Å": {"In–H": 1.695}, "bond_order": 0.89, "relaxed_force_constant_N_per_m": 211, "ligand's_intrinsic_charge_e": -0.16, "ligand's_Bader_charge_e": -0.27, "electronic_energy_to_part_the_unrelaxed_fragments_kJ_per_mol": 283, "their_relaxation_afterwards_kJ_per_mol": {"the rest": -3, "the ligand": 0}}, "ceilings_on_the_rate": {"method": "A rough ceiling, as no path was searched: the equilibrium constant, times the rate at which the two products would rejoin if every collision of hard spheres 5 Å across did so, and at most kT/h. A barrier to rejoining, a change of spin or the need to line up makes the real rate lower, perhaps by powers of ten. It's the forward rate alone, in the high-pressure limit, so a small molecule at a reactor's pressure can be far slower, and a surface far faster. The rates aren't checked against measurements, and an error of 10 kJ/mol changes one 8-fold at 300 °C. The methods share their entropies, whose error can be tenfold too, and isn't in the spread.", "200 °C": {"log10_of_the_rate_per_s": {"ωB97M-V": -15.1, "PBE0-D3(BJ)": -13.2, "r²SCAN-D4": -13.4, "ωB97M(2)": -14.9, "CCSD(T)": -14.8}, "spread_across_methods_in_powers_of_ten": 1.9, "in_ωB97M-V": {"set_by": "the products' parting", "ΔH_kJ_per_mol": 288, "log10_of_the_prefactor_of_exp(−ΔH/RT)_per_s": 16.7}}, "300 °C": {"log10_of_the_rate_per_s": {"ωB97M-V": -9.6, "PBE0-D3(BJ)": -8.0, "r²SCAN-D4": -8.2, "ωB97M(2)": -9.4, "CCSD(T)": -9.4}, "spread_across_methods_in_powers_of_ten": 1.6, "in_ωB97M-V": {"set_by": "the products' parting", "ΔH_kJ_per_mol": 289, "log10_of_the_prefactor_of_exp(−ΔH/RT)_per_s": 16.7}}, "400 °C": {"log10_of_the_rate_per_s": {"ωB97M-V": -5.7, "PBE0-D3(BJ)": -4.4, "r²SCAN-D4": -4.5, "ωB97M(2)": -5.6, "CCSD(T)": -5.5}, "spread_across_methods_in_powers_of_ten": 1.4, "in_ωB97M-V": {"set_by": "the products' parting", "ΔH_kJ_per_mol": 289, "log10_of_the_prefactor_of_exp(−ΔH/RT)_per_s": 16.7}}}, "species": [{"species": "InHCl2", "name": "dichlorohydridoindium", "formula": "HCl2In", "spin": "singlet", "starts_relaxed": {"by the learned potential": 16, "by DFT, until clearly higher": 3}, "in_PBE0-D3(BJ)": {"bonds_to_the_centre": [{"ligand": "H", "count": 1, "distances_Å": {"In–H": 1.695}, "bond_order": 0.89, "relaxed_force_constant_N_per_m": 211, "ligand's_intrinsic_charge_e": -0.16}, {"ligand": "Cl", "count": 2, "distances_Å": {"In–Cl": 2.314}, "bond_order": 0.92, "relaxed_force_constant_N_per_m": 215, "ligand's_intrinsic_charge_e": -0.38}], "angles_degrees": {"Cl–In–Cl": [112], "Cl–In–H": [124]}, "centre's_charge_e": {"intrinsic": 0.91, "Bader": 1.44}, "dipole_moment_D": 2.55, "highest_filled_level_eV": -8.94, "orbital_gap_eV": 6.95, "zero_point_energy_kJ_per_mol": 21.4, "entropy_at_298_K_J_per_mol_K": 312, "strongest_harmonic_infrared_bands_[cm⁻¹,km/mol]": [[360, 161], [378, 42], [465, 40], [1901, 87]], "atoms_Å": "In 0.000 0.000 0.000; H -1.133 -0.720 -1.036; Cl 2.252 -0.532 0.026; Cl -0.516 1.632 1.557"}}, {"species": "InCl2", "name": "indium dichloride", "formula": "Cl2In", "spin": "doublet", "⟨S²⟩_in_ωB97M-V": 0.755, "starts_relaxed": {"by the learned potential": 8, "by DFT, until clearly higher": 3}, "in_PBE0-D3(BJ)": {"bonds_to_the_centre": [{"ligand": "Cl", "count": 2, "distances_Å": {"In–Cl": 2.352}, "bond_order": 0.95, "relaxed_force_constant_N_per_m": 178, "ligand's_intrinsic_charge_e": -0.36}], "angles_degrees": {"Cl–In–Cl": [119]}, "centre's_charge_e": {"intrinsic": 0.72, "Bader": 1.12}, "centre's_intrinsic_spin_population": 0.67, "dipole_moment_D": 2.57, "highest_filled_level_eV": -7.11, "orbital_gap_eV": 2.65, "zero_point_energy_kJ_per_mol": 4.5, "entropy_at_298_K_J_per_mol_K": 312, "strongest_harmonic_infrared_bands_[cm⁻¹,km/mol]": [[320, 19], [349, 82]], "atoms_Å": "In 0.000 0.000 0.000; Cl -2.211 -0.617 0.513; Cl 1.285 -1.389 -1.397"}}, {"species": "H", "name": "hydrogen atom", "formula": "H", "smiles": "[H]", "spin": "doublet", "⟨S²⟩_in_ωB97M-V": 0.75}], "run_times": ["search over shapes, conformers and spins, with the learned potential OrbMol-v2, 2 runs (3 to 4 atoms): 12 to 15 s each on 4 vCPUs (AMD EPYC).", "PBE0-D3(BJ) relaxations and vibrations, in the DFT code, 3 runs (1 to 4 atoms): 4 to 104 s each on 4 vCPUs (AMD EPYC, Intel Xeon).", "single points in four functionals, with PBE0's charges and bond orders, in the DFT code, 3 runs (1 to 4 atoms): 7 to 60 s each on 4 vCPUs (AMD EPYC, Intel Xeon).", "PBE0 single points without and with spin–orbit coupling, in the DFT code, 3 runs (1 to 4 atoms): 3 to 23 s each on 4 vCPUs (AMD EPYC).", "CCSD(T) in a triple-zeta basis, and MP2 in a quadruple-zeta one, in the DFT code, 2 runs (3 to 4 atoms): 13 to 14 s each on 8 vCPUs (AMD EPYC).", "CCSD(T) in a triple-zeta basis, and MP2 in a quadruple-zeta one, in the DFT code (1 atoms): 2 s on 4 vCPUs (AMD EPYC).", "PBE0-D3(BJ) single points of the two unrelaxed fragments, in the DFT code (3 atoms): 6 s on 4 vCPUs (AMD EPYC)."]}